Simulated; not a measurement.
{"material": "amorphous Al₀.₆Ti₀.₄O₁.₇ on 4H-SiC", "family": "amorphous insulators on GaN and silicon carbide", "design": {"channel": "4H-SiC", "host": "Al", "guest": "Ti", "share": 0.4, "nitrogen": 0}, "what": "one periodic stack of amorphous Al₀.₆Ti₀.₄O₁.₇ and 4H-SiC(0001), with two interfaces", "formula": "Al24Ti16C120H24O80Si120", "method": "Quenched from the melt with the learned potential PET-MAD, and partly relaxed in r²SCAN with the channel's inner planes held. The barriers use this stack's line-up, HSE06 edges for the channel, and dielectric-dependent PBE0 edges for the vibrating glass. The channel is two mirrored halves, whose backs are capped with hydrogen and face each other across a gap.", "check_against_measurements": {"summary": "Barriers for holes were compared with 18 photoemission values from three groups, mostly of simple oxides on GaN. A change of insulator within one group's values was 0.63 eV off, against 1.03 eV for predicting no change, but among the metal oxides alone it was hardly better than predicting no change. Barriers for electrons failed the same check (1.6 eV off, no better than no change), and oxynitrides, the interface's own dipole and the other properties are unchecked.", "properties": {"barrier for holes": {"bar": "missed, with an error in a change of 0.63 eV, where 0.5 was allowed and predicting no change gives 1.03", "least_change_taken_as_resolved": "0.65 eV"}}, "failed": {"barrier for electrons": "an error in a change of 1.63 eV, against a bar of 0.50 and 1.60 for predicting no change"}}, "known_limit": "Against 12 measured cases on GaN and SiC, ten of this method's conduction edges were within about 0.8 eV, as often high as low. MgO's was about 3 eV too low, and that of an oxide of Al and Ti 1.5 eV too high. So a change in the barrier for electrons between insulators was no better than predicting none.", "caveats": ["By our own rule, a cell is partly crystallised if its cations' strongest Bragg peak is over half a perfect crystal's. Glassy ones have 0.15 to 0.4 of it, and some lie between.", "The hybrid's gaps of these glasses can miss those of real films by about 2 eV either way. Silica's is 9.9 eV against a measured 8.9 (Afanas'ev and Stesmans, 2000), and MgO's barriers on GaN are 2.3 eV for holes and 0.1 for electrons, against a measured 1.2 and 2.8 (Supardan and colleagues, 2019)."], "why_null": "On GaN, this method put the conduction edge about 3 eV too low for MgO, and 1.5 eV too high for an oxide of Al and Ti, so it gives no barrier for electrons for insulators like those.", "against_photoemission": "This very pair wasn't compared. In the check's Al₂O₃ on 4H-SiC, the insulator's conduction edge over the channel's valence edge is 0.82 eV below one group's measured value, and the barrier for holes is 0.71 eV above one group's measured value. This design may miss by another amount.", "quench_ps": 14.1, "partly_crystallised": false, "strongest_bragg_peak_of_the_cations": 0.212, "barriers_ev": {"electrons": null, "holes": 2.484}, "r2scan_gap_at_one_k_point_ev": 1.585, "largest_force_left_ev_angstrom": 0.083, "structure_from_learned_potential": {"lattice_angstrom": [[9.228, 5.328, 0.0], [-9.228, 5.328, 0.0], [0.0, 0.0, 44.557]], "sites_fractional": [["Si", 0.0004, 0.5007, 0.6139], ["Si", 0.1663, 0.8333, 0.6142], ["Si", 0.004, 0.0047, 0.6142], ["Si", 0.1658, 0.3323, 0.6156], ["Si", 0.3319, 0.6674, 0.6164], ["Si", 0.3414, 0.1729, 0.6154], ["Si", 0.5047, 0.5036, 0.6143], ["Si", 0.6721, 0.8347, 0.6165], ["Si", 0.504, 0.0076, 0.6169], ["Si", 0.6721, 0.3378, 0.6129], ["Si", 0.8349, 0.6727, 0.6147], ["Si", 0.8354, 0.1682, 0.6139], ["C", 0.1673, 0.667, 0.6005], ["C", 0.3351, 0.0017, 0.6019], ["C", 0.1721, 0.1696, 0.6013], ["C", 0.3333, 0.501, 0.6022], ["C", 0.5022, 0.8364, 0.6038], ["C", 0.5044, 0.3365, 0.6], ["C", 0.6686, 0.67, 0.5999], ["C", 0.8359, 0.0025, 0.6006], ["C", 0.6691, 0.1683, 0.6002], ["C", 0.837, 0.5057, 0.6005], ["C", 0.0029, 0.8376, 0.6005], ["C", 0.0017, 0.3351, 0.6003], ["Si", 0.1668, 0.6665, 0.5584], ["Si", 0.3337, 0.0003, 0.559], ["Si", 0.1678, 0.1672, 0.5587], ["Si", 0.333, 0.5003, 0.5592], ["Si", 0.5004, 0.8339, 0.5598], ["Si", 0.5006, 0.3338, 0.5582], ["Si", 0.667, 0.6674, 0.5584], ["Si", 0.8334, 0.0, 0.5585], ["Si", 0.6666, 0.1662, 0.5583], ["Si", 0.8339, 0.5012, 0.5583], ["Si", 0.0003, 0.8341, 0.5584], ["Si", 0.0004, 0.3336, 0.5583], ["C", 0.1667, 0.5, 0.5445], ["C", 0.3333, 0.8333, 0.5445], ["C", 0.1667, 1.0, 0.5445], ["C", 0.3333, 0.3333, 0.5445], ["C", 0.5, 0.6667, 0.5445], ["C", 0.5, 0.1667, 0.5445], ["C", 0.6667, 0.5, 0.5445], ["C", 0.8333, 0.8333, 0.5445], ["C", 0.6667, 1.0, 0.5445], ["C", 0.8333, 0.3333, 0.5445], ["C", 0.0, 0.6667, 0.5445], ["C", 0.0, 0.1667, 0.5445], ["Si", 0.1667, 0.5, 0.502], ["Si", 0.3333, 0.8333, 0.502], ["Si", 0.1667, 1.0, 0.502], ["Si", 0.3333, 0.3333, 0.502], ["Si", 0.5, 0.6667, 0.502], ["Si", 0.5, 0.1667, 0.502], ["Si", 0.6667, 0.5, 0.502], ["Si", 0.8333, 0.8333, 0.502], ["Si", 0.6667, 1.0, 0.502], ["Si", 0.8333, 0.3333, 0.502], ["Si", 0.0, 0.6667, 0.502], ["Si", 0.0, 0.1667, 0.502], ["C", 0.1667, 0.6667, 0.4879], ["C", 0.3333, 0.0, 0.4879], ["C", 0.1667, 0.1667, 0.4879], ["C", 0.3333, 0.5, 0.4879], ["C", 0.5, 0.8333, 0.4879], ["C", 0.5, 0.3333, 0.4879], ["C", 0.6667, 0.6667, 0.4879], ["C", 0.8333, 0.0, 0.4879], ["C", 0.6667, 0.1667, 0.4879], ["C", 0.8333, 0.5, 0.4879], ["C", 0.0, 0.8333, 0.4879], ["C", 0.0, 0.3333, 0.4879], ["Si", 0.1667, 0.6667, 0.4455], ["Si", 0.3333, 0.0, 0.4455], ["Si", 0.1667, 0.1667, 0.4455], ["Si", 0.3333, 0.5, 0.4455], ["Si", 0.5, 0.8333, 0.4455], ["Si", 0.5, 0.3333, 0.4455], ["Si", 0.6667, 0.6667, 0.4455], ["Si", 0.8333, 0.0, 0.4455], ["Si", 0.6667, 0.1667, 0.4455], ["Si", 0.8333, 0.5, 0.4455], ["Si", 0.0, 0.8333, 0.4455], ["Si", 0.0, 0.3333, 0.4455], ["C", 1.0, 0.5, 0.4315], ["C", 0.1667, 0.8333, 0.4315], ["C", 0.0, 0.0, 0.4315], ["C", 0.1667, 0.3333, 0.4315], ["C", 0.3333, 0.6667, 0.4315], ["C", 0.3333, 0.1667, 0.4315], ["C", 0.5, 0.5, 0.4315], ["C", 0.6667, 0.8333, 0.4315], ["C", 0.5, 1.0, 0.4315], ["C", 0.6667, 0.3333, 0.4315], ["C", 0.8333, 0.6667, 0.4315], ["C", 0.8333, 0.1667, 0.4315], ["Si", 1.0, 0.5, 0.389], ["Si", 0.1667, 0.8333, 0.389], ["Si", 0.0, 0.0, 0.389], ["Si", 0.1667, 0.3333, 0.389], ["Si", 0.3333, 0.6667, 0.389], ["Si", 0.3333, 0.1667, 0.389], ["Si", 0.5, 0.5, 0.389], ["Si", 0.6667, 0.8333, 0.389], ["Si", 0.5, 1.0, 0.389], ["Si", 0.6667, 0.3333, 0.389], ["Si", 0.8333, 0.6667, 0.389], ["Si", 0.8333, 0.1667, 0.389], ["C", 0.1667, 0.6667, 0.3748], ["C", 0.3333, 0.0, 0.3748], ["C", 0.1667, 0.1667, 0.3748], ["C", 0.3333, 0.5, 0.3748], ["C", 0.5, 0.8333, 0.3748], ["C", 0.5, 0.3333, 0.3748], ["C", 0.6667, 0.6667, 0.3748], ["C", 0.8333, 0.0, 0.3748], ["C", 0.6667, 0.1667, 0.3748], ["C", 0.8333, 0.5, 0.3748], ["C", 0.0, 0.8333, 0.3748], ["C", 0.0, 0.3333, 0.3748], ["H", 0.1667, 0.6667, 0.3508], ["H", 0.3333, 0.0, 0.3508], ["H", 0.1667, 0.1667, 0.3508], ["H", 0.3333, 0.5, 0.3508], ["H", 0.5, 0.8333, 0.3508], ["H", 0.5, 0.3333, 0.3508], ["H", 0.6667, 0.6667, 0.3508], ["H", 0.8333, 0.0, 0.3508], ["H", 0.6667, 0.1667, 0.3508], ["H", 0.8333, 0.5, 0.3508], ["H", 0.0, 0.8333, 0.3508], ["H", 0.0, 0.3333, 0.3508], ["Si", 0.9986, 0.4989, 0.001], ["Si", 0.1739, 0.839, 0.9987], ["Si", 0.9923, 0.996, 0.0004], ["Si", 0.1635, 0.3335, 0.0011], ["Si", 0.332, 0.6663, 0.0019], ["Si", 0.3298, 0.169, 0.9991], ["Si", 0.4984, 0.4977, 0.0006], ["Si", 0.6596, 0.8277, 0.0], ["Si", 0.5003, 0.0048, 0.0001], ["Si", 0.6699, 0.3328, 0.9997], ["Si", 0.8318, 0.6654, 0.999], ["Si", 0.8309, 0.1603, 0.9992], ["C", 0.1652, 0.6671, 0.0139], ["C", 0.3346, 0.0057, 0.0143], ["C", 0.1636, 0.1662, 0.0136], ["C", 0.3319, 0.4987, 0.0153], ["C", 0.4968, 0.8351, 0.0142], ["C", 0.5001, 0.3314, 0.0131], ["C", 0.6661, 0.6645, 0.0143], ["C", 0.8268, 0.9955, 0.0148], ["C", 0.6688, 0.167, 0.0141], ["C", 0.8334, 0.5008, 0.0141], ["C", 0.001, 0.8318, 0.0128], ["C", 0.9963, 0.3308, 0.014], ["Si", 0.1663, 0.6671, 0.0565], ["Si", 0.3335, 0.0014, 0.0564], ["Si", 0.1664, 0.1665, 0.0564], ["Si", 0.3332, 0.4998, 0.057], ["Si", 0.4997, 0.834, 0.0566], ["Si", 0.5, 0.3326, 0.0561], ["Si", 0.667, 0.6665, 0.0564], ["Si", 0.8318, 0.9991, 0.0566], ["Si", 0.6672, 0.1666, 0.0564], ["Si", 0.8333, 0.5003, 0.0565], ["Si", 0.0001, 0.8328, 0.0558], ["Si", 0.999, 0.3325, 0.0566], ["C", 0.1667, 0.5, 0.0705], ["C", 0.3333, 0.8333, 0.0705], ["C", 0.1667, 1.0, 0.0705], ["C", 0.3333, 0.3333, 0.0705], ["C", 0.5, 0.6667, 0.0705], ["C", 0.5, 0.1667, 0.0705], ["C", 0.6667, 0.5, 0.0705], ["C", 0.8333, 0.8333, 0.0705], ["C", 0.6667, 1.0, 0.0705], ["C", 0.8333, 0.3333, 0.0705], ["C", 0.0, 0.6667, 0.0705], ["C", 0.0, 0.1667, 0.0705], ["Si", 0.1667, 0.5, 0.113], ["Si", 0.3333, 0.8333, 0.113], ["Si", 0.1667, 1.0, 0.113], ["Si", 0.3333, 0.3333, 0.113], ["Si", 0.5, 0.6667, 0.113], ["Si", 0.5, 0.1667, 0.113], ["Si", 0.6667, 0.5, 0.113], ["Si", 0.8333, 0.8333, 0.113], ["Si", 0.6667, 1.0, 0.113], ["Si", 0.8333, 0.3333, 0.113], ["Si", 0.0, 0.6667, 0.113], ["Si", 0.0, 0.1667, 0.113], ["C", 0.1667, 0.6667, 0.1272], ["C", 0.3333, 0.0, 0.1272], ["C", 0.1667, 0.1667, 0.1272], ["C", 0.3333, 0.5, 0.1272], ["C", 0.5, 0.8333, 0.1272], ["C", 0.5, 0.3333, 0.1272], ["C", 0.6667, 0.6667, 0.1272], ["C", 0.8333, 0.0, 0.1272], ["C", 0.6667, 0.1667, 0.1272], ["C", 0.8333, 0.5, 0.1272], ["C", 0.0, 0.8333, 0.1272], ["C", 0.0, 0.3333, 0.1272], ["Si", 0.1667, 0.6667, 0.1695], ["Si", 0.3333, 0.0, 0.1695], ["Si", 0.1667, 0.1667, 0.1695], ["Si", 0.3333, 0.5, 0.1695], ["Si", 0.5, 0.8333, 0.1695], ["Si", 0.5, 0.3333, 0.1695], ["Si", 0.6667, 0.6667, 0.1695], ["Si", 0.8333, 0.0, 0.1695], ["Si", 0.6667, 0.1667, 0.1695], ["Si", 0.8333, 0.5, 0.1695], ["Si", 0.0, 0.8333, 0.1695], ["Si", 0.0, 0.3333, 0.1695], ["C", 1.0, 0.5, 0.1835], ["C", 0.1667, 0.8333, 0.1835], ["C", 0.0, 0.0, 0.1835], ["C", 0.1667, 0.3333, 0.1835], ["C", 0.3333, 0.6667, 0.1835], ["C", 0.3333, 0.1667, 0.1835], ["C", 0.5, 0.5, 0.1835], ["C", 0.6667, 0.8333, 0.1835], ["C", 0.5, 1.0, 0.1835], ["C", 0.6667, 0.3333, 0.1835], ["C", 0.8333, 0.6667, 0.1835], ["C", 0.8333, 0.1667, 0.1835], ["Si", 1.0, 0.5, 0.226], ["Si", 0.1667, 0.8333, 0.226], ["Si", 0.0, 0.0, 0.226], ["Si", 0.1667, 0.3333, 0.226], ["Si", 0.3333, 0.6667, 0.226], ["Si", 0.3333, 0.1667, 0.226], ["Si", 0.5, 0.5, 0.226], ["Si", 0.6667, 0.8333, 0.226], ["Si", 0.5, 1.0, 0.226], ["Si", 0.6667, 0.3333, 0.226], ["Si", 0.8333, 0.6667, 0.226], ["Si", 0.8333, 0.1667, 0.226], ["C", 0.1667, 0.6667, 0.2402], ["C", 0.3333, 0.0, 0.2402], ["C", 0.1667, 0.1667, 0.2402], ["C", 0.3333, 0.5, 0.2402], ["C", 0.5, 0.8333, 0.2402], ["C", 0.5, 0.3333, 0.2402], ["C", 0.6667, 0.6667, 0.2402], ["C", 0.8333, 0.0, 0.2402], ["C", 0.6667, 0.1667, 0.2402], ["C", 0.8333, 0.5, 0.2402], ["C", 0.0, 0.8333, 0.2402], ["C", 0.0, 0.3333, 0.2402], ["H", 0.1667, 0.6667, 0.2642], ["H", 0.3333, 0.0, 0.2642], ["H", 0.1667, 0.1667, 0.2642], ["H", 0.3333, 0.5, 0.2642], ["H", 0.5, 0.8333, 0.2642], ["H", 0.5, 0.3333, 0.2642], ["H", 0.6667, 0.6667, 0.2642], ["H", 0.8333, 0.0, 0.2642], ["H", 0.6667, 0.1667, 0.2642], ["H", 0.8333, 0.5, 0.2642], ["H", 0.0, 0.8333, 0.2642], ["H", 0.0, 0.3333, 0.2642], ["O", 0.7319, 0.0141, 0.9129], ["O", 0.8787, 0.9786, 0.7015], ["O", 0.668, 0.9703, 0.7919], ["Ti", 0.6973, 0.7865, 0.7314], ["Al", 0.7883, 0.7064, 0.9261], ["Ti", 0.6826, 0.1504, 0.9317], ["O", 0.2629, 0.7871, 0.8612], ["O", 0.3736, 0.1002, 0.8618], ["Al", 0.6439, 0.8442, 0.8232], ["O", 0.9931, 0.493, 0.6517], ["O", 0.1444, 0.3489, 0.8739], ["O", 0.0113, 0.6079, 0.7067], ["Al", 0.1334, 0.6107, 0.7369], ["Al", 0.229, 0.8474, 0.7906], ["O", 0.4138, 0.6269, 0.8701], ["O", 0.3284, 0.6505, 0.9649], ["O", 0.1273, 0.2085, 0.7106], ["Ti", 0.0504, 0.369, 0.8436], ["O", 0.3186, 0.6668, 0.7529], ["O", 0.3203, 0.1716, 0.9607], ["O", 0.2164, 0.9446, 0.9112], ["O", 0.0746, 0.9787, 0.8591], ["O", 0.2155, 0.5301, 0.7088], ["O", 0.6314, 0.7992, 0.9643], ["Al", 0.0235, 0.0272, 0.7316], ["O", 0.5354, 0.6713, 0.7003], ["O", 0.3096, 0.4882, 0.9241], ["Al", 0.3501, 0.0275, 0.9429], ["Al", 0.8506, 0.8485, 0.671], ["Al", 0.2272, 0.0518, 0.8307], ["O", 0.6899, 0.3373, 0.6496], ["O", 0.9955, 0.0063, 0.6514], ["O", 0.0209, 0.4307, 0.7515], ["Ti", 0.2489, 0.7818, 0.9026], ["O", 0.1596, 0.3412, 0.9639], ["O", 0.633, 0.3717, 0.8683], ["Al", 0.0817, 0.9906, 0.8988], ["Ti", 0.822, 0.3348, 0.7351], ["Al", 0.6057, 0.5675, 0.6825], ["O", 0.7119, 0.2814, 0.6999], ["O", 0.6948, 0.3384, 0.9633], ["O", 0.9687, 0.9896, 0.9653], ["Al", 0.4815, 0.6395, 0.9457], ["Ti", 0.8772, 0.0706, 0.7932], ["Al", 0.5715, 0.9973, 0.7616], ["O", 0.5794, 0.8746, 0.7347], ["O", 0.3735, 0.3197, 0.9003], ["O", 0.8418, 0.9007, 0.8126], ["O", 0.825, 0.6457, 0.9619], ["O", 0.0935, 0.1453, 0.9186], ["O", 0.2203, 0.4956, 0.8236], ["O", 0.6951, 0.8365, 0.6524], ["O", 0.8815, 0.8431, 0.7497], ["Ti", 0.5952, 0.4506, 0.7444], ["Ti", 0.1552, 0.6707, 0.6737], ["O", 0.1993, 0.0735, 0.7511], ["O", 0.1387, 0.3043, 0.6518], ["Al", 0.3242, 0.452, 0.8859], ["O", 0.7044, 0.8263, 0.8601], ["O", 0.384, 0.9487, 0.7597], ["O", 0.7057, 0.1811, 0.7561], ["O", 0.5128, 0.5042, 0.6499], ["Ti", 0.8185, 0.5088, 0.8691], ["Ti", 0.3264, 0.5746, 0.7879], ["O", 0.2804, 0.7233, 0.8043], ["Al", 0.2611, 0.287, 0.9359], ["Ti", 0.0047, 0.1736, 0.6786], ["Ti", 0.9462, 0.7233, 0.7295], ["Al", 0.8442, 0.3306, 0.6708], ["O", 0.3728, 0.1893, 0.6518], ["O", 0.3554, 0.0008, 0.8127], ["O", 0.4315, 0.83, 0.9107], ["O", 0.8309, 0.5774, 0.9101], ["O", 0.3048, 0.6625, 0.6531], ["Ti", 0.5175, 0.1938, 0.6752], ["Ti", 0.5951, 0.8191, 0.8896], ["O", 0.0737, 0.8907, 0.7103], ["O", 0.1095, 0.7506, 0.756], ["O", 0.8443, 0.1818, 0.651], ["O", 0.9458, 0.4519, 0.8546], ["O", 0.1337, 0.6015, 0.9145], ["Al", 0.4775, 0.2426, 0.8867], ["O", 0.4933, 0.6759, 0.8092], ["O", 0.79, 0.4926, 0.7459], ["O", 0.2135, 0.8636, 0.9634], ["O", 0.4688, 0.3129, 0.7672], ["O", 0.8263, 0.1441, 0.962], ["O", 0.5068, 0.145, 0.9163], ["O", 0.9336, 0.2093, 0.8201], ["O", 0.7772, 0.6997, 0.7021], ["Al", 0.9001, 0.0383, 0.9342], ["O", 0.4853, 0.4934, 0.9643], ["O", 0.8533, 0.6652, 0.8485], ["O", 0.8378, 0.6915, 0.6508], ["O", 0.1534, 0.8087, 0.6511], ["O", 0.2261, 0.1897, 0.8108], ["Al", 0.1707, 0.5115, 0.9438], ["O", 0.0028, 0.4957, 0.9633], ["Ti", 0.2727, 0.9672, 0.7297], ["Al", 0.2813, 0.2384, 0.7745], ["Al", 0.3454, 0.6911, 0.8404], ["O", 0.2877, 0.7998, 0.7048], ["O", 0.9011, 0.8823, 0.9131], ["Al", 0.9475, 0.8394, 0.8336], ["O", 0.5489, 0.4115, 0.7048], ["O", 0.6042, 0.626, 0.7541], ["O", 0.951, 0.2977, 0.7014], ["O", 0.5132, 0.0423, 0.6533], ["O", 0.094, 0.8728, 0.8101], ["O", 0.974, 0.1296, 0.7582], ["O", 0.5048, 0.0295, 0.9635], ["Al", 0.8429, 0.4712, 0.9407], ["Al", 0.4068, 0.9654, 0.8469], ["O", 0.2529, 0.3893, 0.7631], ["Ti", 0.3967, 0.7081, 0.714], ["Al", 0.1186, 0.3516, 0.7319], ["O", 0.6118, 0.683, 0.915], ["O", 0.8123, 0.3184, 0.9167], ["O", 0.4135, 0.1008, 0.7085], ["O", 0.5196, 0.8877, 0.8458]]}, "structure_after_r2scan": {"lattice_angstrom": [[9.228, 5.328, 0.0], [-9.228, 5.328, 0.0], [0.0, 0.0, 44.557]], "sites_fractional": [["Si", 0.9991, 0.4996, 0.6138], ["Si", 0.1657, 0.833, 0.6139], ["Si", 0.0027, 0.0034, 0.6141], ["Si", 0.1651, 0.3311, 0.6156], ["Si", 0.3309, 0.6667, 0.6165], ["Si", 0.3405, 0.1715, 0.6152], ["Si", 0.5048, 0.5029, 0.6147], ["Si", 0.6711, 0.8335, 0.6164], ["Si", 0.503, 0.0055, 0.6163], ["Si", 0.6709, 0.3368, 0.6129], ["Si", 0.8351, 0.6722, 0.6146], ["Si", 0.8344, 0.1674, 0.6138], ["C", 0.1664, 0.6663, 0.6006], ["C", 0.3345, 0.0008, 0.6017], ["C", 0.1713, 0.1686, 0.6015], ["C", 0.3332, 0.5004, 0.6026], ["C", 0.5013, 0.835, 0.6038], ["C", 0.5036, 0.336, 0.6001], ["C", 0.668, 0.6688, 0.6], ["C", 0.835, 0.0019, 0.6007], ["C", 0.6682, 0.1674, 0.6003], ["C", 0.836, 0.5045, 0.6006], ["C", 0.0026, 0.8373, 0.6004], ["C", 0.0012, 0.3344, 0.6005], ["Si", 0.1665, 0.6662, 0.5584], ["Si", 0.3336, 0.0001, 0.5589], ["Si", 0.1677, 0.1669, 0.5587], ["Si", 0.3329, 0.5001, 0.5593], ["Si", 0.5002, 0.8335, 0.5597], ["Si", 0.5006, 0.3338, 0.5583], ["Si", 0.6669, 0.6671, 0.5585], ["Si", 0.8332, 1.0, 0.5585], ["Si", 0.6666, 0.1661, 0.5583], ["Si", 0.8336, 0.5011, 0.5583], ["Si", 0.0003, 0.8341, 0.5583], ["Si", 0.0004, 0.3335, 0.5583], ["C", 0.1667, 0.5, 0.5445], ["C", 0.3333, 0.8333, 0.5445], ["C", 0.1667, 1.0, 0.5445], ["C", 0.3333, 0.3333, 0.5445], ["C", 0.5, 0.6667, 0.5445], ["C", 0.5, 0.1667, 0.5445], ["C", 0.6667, 0.5, 0.5445], ["C", 0.8333, 0.8333, 0.5445], ["C", 0.6667, 1.0, 0.5445], ["C", 0.8333, 0.3333, 0.5445], ["C", 0.0, 0.6667, 0.5445], ["C", 0.0, 0.1667, 0.5445], ["Si", 0.1667, 0.5, 0.502], ["Si", 0.3333, 0.8333, 0.502], ["Si", 0.1667, 1.0, 0.502], ["Si", 0.3333, 0.3333, 0.502], ["Si", 0.5, 0.6667, 0.502], ["Si", 0.5, 0.1667, 0.502], ["Si", 0.6667, 0.5, 0.502], ["Si", 0.8333, 0.8333, 0.502], ["Si", 0.6667, 1.0, 0.502], ["Si", 0.8333, 0.3333, 0.502], ["Si", 0.0, 0.6667, 0.502], ["Si", 0.0, 0.1667, 0.502], ["C", 0.1667, 0.6667, 0.4879], ["C", 0.3333, 0.0, 0.4879], ["C", 0.1667, 0.1667, 0.4879], ["C", 0.3333, 0.5, 0.4879], ["C", 0.5, 0.8333, 0.4879], ["C", 0.5, 0.3333, 0.4879], ["C", 0.6667, 0.6667, 0.4879], ["C", 0.8333, 0.0, 0.4879], ["C", 0.6667, 0.1667, 0.4879], ["C", 0.8333, 0.5, 0.4879], ["C", 0.0, 0.8333, 0.4879], ["C", 0.0, 0.3333, 0.4879], ["Si", 0.1667, 0.6667, 0.4455], ["Si", 0.3333, 0.0, 0.4455], ["Si", 0.1667, 0.1667, 0.4455], ["Si", 0.3333, 0.5, 0.4455], ["Si", 0.5, 0.8333, 0.4455], ["Si", 0.5, 0.3333, 0.4455], ["Si", 0.6667, 0.6667, 0.4455], ["Si", 0.8333, 0.0, 0.4455], ["Si", 0.6667, 0.1667, 0.4455], ["Si", 0.8333, 0.5, 0.4455], ["Si", 0.0, 0.8333, 0.4455], ["Si", 0.0, 0.3333, 0.4455], ["C", 1.0, 0.5, 0.4315], ["C", 0.1667, 0.8333, 0.4315], ["C", 0.0, 0.0, 0.4315], ["C", 0.1667, 0.3333, 0.4315], ["C", 0.3333, 0.6667, 0.4315], ["C", 0.3333, 0.1667, 0.4315], ["C", 0.5, 0.5, 0.4315], ["C", 0.6667, 0.8333, 0.4315], ["C", 0.5, 1.0, 0.4315], ["C", 0.6667, 0.3333, 0.4315], ["C", 0.8333, 0.6667, 0.4315], ["C", 0.8333, 0.1667, 0.4315], ["Si", 1.0, 0.5, 0.389], ["Si", 0.1667, 0.8333, 0.389], ["Si", 0.0, 0.0, 0.389], ["Si", 0.1667, 0.3333, 0.389], ["Si", 0.3333, 0.6667, 0.389], ["Si", 0.3333, 0.1667, 0.389], ["Si", 0.5, 0.5, 0.389], ["Si", 0.6667, 0.8333, 0.389], ["Si", 0.5, 1.0, 0.389], ["Si", 0.6667, 0.3333, 0.389], ["Si", 0.8333, 0.6667, 0.389], ["Si", 0.8333, 0.1667, 0.389], ["C", 0.1667, 0.6667, 0.3748], ["C", 0.3333, 0.0, 0.3748], ["C", 0.1667, 0.1667, 0.3748], ["C", 0.3333, 0.5, 0.3748], ["C", 0.5, 0.8333, 0.3748], ["C", 0.5, 0.3333, 0.3748], ["C", 0.6667, 0.6667, 0.3748], ["C", 0.8333, 0.0, 0.3748], ["C", 0.6667, 0.1667, 0.3748], ["C", 0.8333, 0.5, 0.3748], ["C", 0.0, 0.8333, 0.3748], ["C", 0.0, 0.3333, 0.3748], ["H", 0.1667, 0.6667, 0.3508], ["H", 0.3333, 0.0, 0.3508], ["H", 0.1667, 0.1667, 0.3508], ["H", 0.3333, 0.5, 0.3508], ["H", 0.5, 0.8333, 0.3508], ["H", 0.5, 0.3333, 0.3508], ["H", 0.6667, 0.6667, 0.3508], ["H", 0.8333, 0.0, 0.3508], ["H", 0.6667, 0.1667, 0.3508], ["H", 0.8333, 0.5, 0.3508], ["H", 0.0, 0.8333, 0.3508], ["H", 0.0, 0.3333, 0.3508], ["Si", 0.9974, 0.4967, 0.0011], ["Si", 0.1724, 0.8361, 0.9987], ["Si", 0.9906, 0.9934, 0.0004], ["Si", 0.1623, 0.331, 0.0012], ["Si", 0.3305, 0.6637, 0.0018], ["Si", 0.3282, 0.1664, 0.9994], ["Si", 0.4973, 0.4952, 0.0007], ["Si", 0.6585, 0.8251, 1.0], ["Si", 0.4989, 0.0022, 0.0003], ["Si", 0.6681, 0.33, 0.9998], ["Si", 0.8305, 0.6628, 0.9992], ["Si", 0.8294, 0.1581, 0.9994], ["C", 0.1641, 0.6648, 0.0138], ["C", 0.3331, 0.0032, 0.0143], ["C", 0.162, 0.1637, 0.0136], ["C", 0.3309, 0.4967, 0.0152], ["C", 0.4957, 0.8328, 0.0141], ["C", 0.4988, 0.3291, 0.0131], ["C", 0.6652, 0.6625, 0.0143], ["C", 0.8257, 0.9934, 0.0147], ["C", 0.6673, 0.1646, 0.0142], ["C", 0.8321, 0.4984, 0.0141], ["C", 0.9999, 0.8297, 0.0127], ["C", 0.9953, 0.3288, 0.014], ["Si", 0.1661, 0.6667, 0.0564], ["Si", 0.3333, 0.001, 0.0564], ["Si", 0.1661, 0.1661, 0.0563], ["Si", 0.333, 0.4994, 0.057], ["Si", 0.4995, 0.8337, 0.0565], ["Si", 0.4998, 0.3322, 0.0561], ["Si", 0.6669, 0.6661, 0.0564], ["Si", 0.8313, 0.9986, 0.0565], ["Si", 0.667, 0.1662, 0.0564], ["Si", 0.8331, 0.4999, 0.0565], ["Si", 1.0, 0.8323, 0.0558], ["Si", 0.9987, 0.3321, 0.0565], ["C", 0.1667, 0.5, 0.0705], ["C", 0.3333, 0.8333, 0.0705], ["C", 0.1667, 1.0, 0.0705], ["C", 0.3333, 0.3333, 0.0705], ["C", 0.5, 0.6667, 0.0705], ["C", 0.5, 0.1667, 0.0705], ["C", 0.6667, 0.5, 0.0705], ["C", 0.8333, 0.8333, 0.0705], ["C", 0.6667, 1.0, 0.0705], ["C", 0.8333, 0.3333, 0.0705], ["C", 0.0, 0.6667, 0.0705], ["C", 0.0, 0.1667, 0.0705], ["Si", 0.1667, 0.5, 0.113], ["Si", 0.3333, 0.8333, 0.113], ["Si", 0.1667, 1.0, 0.113], ["Si", 0.3333, 0.3333, 0.113], ["Si", 0.5, 0.6667, 0.113], ["Si", 0.5, 0.1667, 0.113], ["Si", 0.6667, 0.5, 0.113], ["Si", 0.8333, 0.8333, 0.113], ["Si", 0.6667, 1.0, 0.113], ["Si", 0.8333, 0.3333, 0.113], ["Si", 0.0, 0.6667, 0.113], ["Si", 0.0, 0.1667, 0.113], ["C", 0.1667, 0.6667, 0.1272], ["C", 0.3333, 0.0, 0.1272], ["C", 0.1667, 0.1667, 0.1272], ["C", 0.3333, 0.5, 0.1272], ["C", 0.5, 0.8333, 0.1272], ["C", 0.5, 0.3333, 0.1272], ["C", 0.6667, 0.6667, 0.1272], ["C", 0.8333, 0.0, 0.1272], ["C", 0.6667, 0.1667, 0.1272], ["C", 0.8333, 0.5, 0.1272], ["C", 0.0, 0.8333, 0.1272], ["C", 0.0, 0.3333, 0.1272], ["Si", 0.1667, 0.6667, 0.1695], ["Si", 0.3333, 0.0, 0.1695], ["Si", 0.1667, 0.1667, 0.1695], ["Si", 0.3333, 0.5, 0.1695], ["Si", 0.5, 0.8333, 0.1695], ["Si", 0.5, 0.3333, 0.1695], ["Si", 0.6667, 0.6667, 0.1695], ["Si", 0.8333, 0.0, 0.1695], ["Si", 0.6667, 0.1667, 0.1695], ["Si", 0.8333, 0.5, 0.1695], ["Si", 0.0, 0.8333, 0.1695], ["Si", 0.0, 0.3333, 0.1695], ["C", 1.0, 0.5, 0.1835], ["C", 0.1667, 0.8333, 0.1835], ["C", 0.0, 0.0, 0.1835], ["C", 0.1667, 0.3333, 0.1835], ["C", 0.3333, 0.6667, 0.1835], ["C", 0.3333, 0.1667, 0.1835], ["C", 0.5, 0.5, 0.1835], ["C", 0.6667, 0.8333, 0.1835], ["C", 0.5, 1.0, 0.1835], ["C", 0.6667, 0.3333, 0.1835], ["C", 0.8333, 0.6667, 0.1835], ["C", 0.8333, 0.1667, 0.1835], ["Si", 1.0, 0.5, 0.226], ["Si", 0.1667, 0.8333, 0.226], ["Si", 0.0, 0.0, 0.226], ["Si", 0.1667, 0.3333, 0.226], ["Si", 0.3333, 0.6667, 0.226], ["Si", 0.3333, 0.1667, 0.226], ["Si", 0.5, 0.5, 0.226], ["Si", 0.6667, 0.8333, 0.226], ["Si", 0.5, 1.0, 0.226], ["Si", 0.6667, 0.3333, 0.226], ["Si", 0.8333, 0.6667, 0.226], ["Si", 0.8333, 0.1667, 0.226], ["C", 0.1667, 0.6667, 0.2402], ["C", 0.3333, 0.0, 0.2402], ["C", 0.1667, 0.1667, 0.2402], ["C", 0.3333, 0.5, 0.2402], ["C", 0.5, 0.8333, 0.2402], ["C", 0.5, 0.3333, 0.2402], ["C", 0.6667, 0.6667, 0.2402], ["C", 0.8333, 0.0, 0.2402], ["C", 0.6667, 0.1667, 0.2402], ["C", 0.8333, 0.5, 0.2402], ["C", 0.0, 0.8333, 0.2402], ["C", 0.0, 0.3333, 0.2402], ["H", 0.1667, 0.6667, 0.2642], ["H", 0.3333, 0.0, 0.2642], ["H", 0.1667, 0.1667, 0.2642], ["H", 0.3333, 0.5, 0.2642], ["H", 0.5, 0.8333, 0.2642], ["H", 0.5, 0.3333, 0.2642], ["H", 0.6667, 0.6667, 0.2642], ["H", 0.8333, 0.0, 0.2642], ["H", 0.6667, 0.1667, 0.2642], ["H", 0.8333, 0.5, 0.2642], ["H", 0.0, 0.8333, 0.2642], ["H", 0.0, 0.3333, 0.2642], ["O", 0.7266, 0.0075, 0.9131], ["O", 0.8735, 0.9724, 0.7016], ["O", 0.6612, 0.9672, 0.7925], ["Ti", 0.6954, 0.7879, 0.7308], ["Al", 0.7833, 0.6999, 0.9264], ["Ti", 0.6784, 0.1477, 0.9325], ["O", 0.2533, 0.7804, 0.8616], ["O", 0.3659, 0.0939, 0.8619], ["Al", 0.635, 0.8377, 0.8233], ["O", 0.9909, 0.4921, 0.6518], ["O", 0.1379, 0.3417, 0.8745], ["O", 0.0077, 0.6049, 0.7065], ["Al", 0.1284, 0.6066, 0.7369], ["Al", 0.2201, 0.8396, 0.7908], ["O", 0.406, 0.6188, 0.8699], ["O", 0.3257, 0.6458, 0.9646], ["O", 0.1201, 0.2038, 0.7107], ["Ti", 0.0428, 0.3593, 0.8442], ["O", 0.3127, 0.6635, 0.7536], ["O", 0.3168, 0.1673, 0.9608], ["O", 0.2116, 0.9407, 0.9114], ["O", 0.0664, 0.9691, 0.8593], ["O", 0.2133, 0.5264, 0.7095], ["O", 0.6294, 0.7947, 0.9642], ["Al", 0.0188, 0.0231, 0.7317], ["O", 0.5309, 0.6718, 0.7001], ["O", 0.3066, 0.483, 0.924], ["Al", 0.3461, 0.023, 0.9433], ["Al", 0.8465, 0.8438, 0.6706], ["Al", 0.2185, 0.0438, 0.8307], ["O", 0.6863, 0.3334, 0.6498], ["O", 0.9929, 0.0049, 0.6515], ["O", 0.0151, 0.427, 0.7516], ["Ti", 0.242, 0.776, 0.9029], ["O", 0.1574, 0.3372, 0.9639], ["O", 0.6272, 0.3628, 0.8685], ["Al", 0.076, 0.9844, 0.8989], ["Ti", 0.8162, 0.3326, 0.7352], ["Al", 0.5949, 0.5608, 0.6839], ["O", 0.7091, 0.2817, 0.7001], ["O", 0.6923, 0.3325, 0.9633], ["O", 0.9641, 0.9838, 0.9652], ["Al", 0.4787, 0.6342, 0.9459], ["Ti", 0.8703, 0.0616, 0.7935], ["Al", 0.5656, 0.9942, 0.762], ["O", 0.5742, 0.8723, 0.735], ["O", 0.3679, 0.3132, 0.9004], ["O", 0.8309, 0.8893, 0.8126], ["O", 0.8218, 0.6394, 0.9619], ["O", 0.0879, 0.139, 0.9186], ["O", 0.2118, 0.4872, 0.8242], ["O", 0.6929, 0.834, 0.6522], ["O", 0.8786, 0.8383, 0.7495], ["Ti", 0.5909, 0.4503, 0.7461], ["Ti", 0.1519, 0.6714, 0.6731], ["O", 0.1955, 0.073, 0.7513], ["O", 0.1371, 0.3024, 0.652], ["Al", 0.3193, 0.4458, 0.8859], ["O", 0.6976, 0.823, 0.8603], ["O", 0.3772, 0.944, 0.76], ["O", 0.6968, 0.1789, 0.7561], ["O", 0.5139, 0.5017, 0.6504], ["Ti", 0.8118, 0.5005, 0.8694], ["Ti", 0.3168, 0.5679, 0.7884], ["O", 0.2686, 0.7136, 0.8049], ["Al", 0.2561, 0.2808, 0.9361], ["Ti", 0.0014, 0.1701, 0.6778], ["Ti", 0.9402, 0.7172, 0.7297], ["Al", 0.8423, 0.3297, 0.6711], ["O", 0.3708, 0.1855, 0.6517], ["O", 0.3451, 0.992, 0.813], ["O", 0.4256, 0.8244, 0.9103], ["O", 0.8265, 0.5714, 0.9101], ["O", 0.3014, 0.6615, 0.6533], ["Ti", 0.5136, 0.185, 0.6744], ["Ti", 0.5924, 0.8175, 0.8904], ["O", 0.0709, 0.8884, 0.7109], ["O", 0.1025, 0.744, 0.7562], ["O", 0.8424, 0.1808, 0.6512], ["O", 0.9383, 0.4424, 0.8554], ["O", 0.1296, 0.5946, 0.9143], ["Al", 0.4708, 0.235, 0.8868], ["O", 0.4843, 0.6686, 0.8093], ["O", 0.7874, 0.493, 0.746], ["O", 0.2122, 0.8585, 0.9633], ["O", 0.4649, 0.3139, 0.7693], ["O", 0.822, 0.1395, 0.962], ["O", 0.5016, 0.1386, 0.9163], ["O", 0.9273, 0.1972, 0.8212], ["O", 0.7707, 0.6943, 0.7017], ["Al", 0.8951, 0.0324, 0.9345], ["O", 0.4835, 0.4893, 0.9643], ["O", 0.8461, 0.656, 0.8484], ["O", 0.8439, 0.6935, 0.6506], ["O", 0.1532, 0.8111, 0.651], ["O", 0.2178, 0.1829, 0.8113], ["Al", 0.1679, 0.5065, 0.9439], ["O", 0.0005, 0.4925, 0.9632], ["Ti", 0.2687, 0.9659, 0.7298], ["Al", 0.2761, 0.2352, 0.7753], ["Al", 0.3365, 0.6842, 0.8412], ["O", 0.2804, 0.7942, 0.7053], ["O", 0.8959, 0.8752, 0.9132], ["Al", 0.9389, 0.8307, 0.8335], ["O", 0.5389, 0.4093, 0.7072], ["O", 0.6036, 0.6285, 0.754], ["O", 0.9472, 0.295, 0.7015], ["O", 0.5112, 0.0363, 0.6532], ["O", 0.0844, 0.8659, 0.8097], ["O", 0.9642, 0.1219, 0.7583], ["O", 0.5022, 0.0267, 0.9636], ["Al", 0.8399, 0.4675, 0.9411], ["Al", 0.3977, 0.9581, 0.8471], ["O", 0.2443, 0.3831, 0.7635], ["Ti", 0.3912, 0.7048, 0.7147], ["Al", 0.1123, 0.3474, 0.7317], ["O", 0.6071, 0.6773, 0.9149], ["O", 0.8077, 0.314, 0.9169], ["O", 0.4118, 0.0958, 0.7085], ["O", 0.51, 0.8805, 0.8457]]}, "definitions": "The barrier for holes is the channel's valence edge less the insulator's, and that for electrons is the insulator's conduction edge less the channel's. By our own rule, the glass's valence edge passes over one filled level for every 20 anions, which in oxides usually puts it 0.2 to 0.7 eV under the highest, and with nitrogen can put it further. Its conduction edge passes over up to as many empty levels that are spread over fewer than ten atoms.", "run_times": ["r²SCAN and HSE06 on the channel's crystal (8 atoms): 8 s on 16 vCPUs (Intel Xeon).", "melt, quench and vibrations of the glass with PET-MAD, 6 runs (116 atoms): 2,642 to 3,675 s each on 4 vCPUs (AMD EPYC).", "r²SCAN relaxation of the glass in the DFT code, 6 runs (116 atoms): 158 to 396 s each on 16 vCPUs (AMD EPYC, Intel Xeon).", "levels of the glass in the DFT code, once with HSE06 and twice with dielectric-dependent PBE0, 6 runs (116 atoms): 231 to 496 s each on 16 vCPUs (AMD EPYC, Intel Xeon).", "melt and quench of the insulator on the channel with PET-MAD, 10 runs (288 atoms): 1,000 to 1,535 s each on 16 vCPUs (AMD EPYC, Intel Xeon).", "r²SCAN relaxation of the stack in the DFT code, 10 runs (384 atoms): 175 to 485 s each on 16 vCPUs (AMD EPYC, Intel Xeon)."]}